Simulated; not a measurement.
{"formula": "TlGaTe2", "space_group": "I4/mcm", "property": "sound speeds, the Debye temperature, and rough estimates of the thermal conductivity", "method": {"name": "Christoffel's equation for sound, starting from the crystal as relaxed in PBEsol", "program": "dft", "run_in": "PBEsol", "by_quantity": ["Debye temperature, longitudinal speed of sound, transverse speed of sound: PBEsol, from the elastic constants"], "in_general": "The elastic constants, from strained cells in the ground state's own method, give the speeds and the Debye temperature. Cahill's model gives the conductivity of a glass, and Slack's formula a rough one for the crystal, with no scattering calculated and the anharmonicity guessed from Poisson's ratio. In our test on 51 measured crystals, with r²SCAN's elastic constants, Slack's was typically off by a factor of 2.6, either way. The ground state's own program gives the stresses. Our own scripts fit the elastic constants to them, and apply the published formulas."}, "values": {"longitudinal_sound_speed_of_a_polycrystal_in_km/s": 2.61, "shear_sound_speed_of_a_polycrystal_in_km/s": 1.49, "Debye_mean_of_the_sound_speeds_in_km/s": 1.64, "highest_sound_speed_in_any_direction_in_km/s": 3.07, "lowest_sound_speed_in_any_direction_in_km/s": 1.25, "acoustic_impedance_of_a_polycrystal_in_MRayl": 19.4, "Debye_temperature_from_the_elastic_constants_in_K": 158, "least_lattice_thermal_conductivity_at_300_K_by_Cahill's_model_in_W/(m_K)": 0.32, "lattice_thermal_conductivity_at_300_K_by_Slack's_formula_in_W/(m_K)": 1.8}, "structure": {"cell": {"a": 8.35, "c": 6.766}, "sites": [["Tl", "4a", 0, 0, 0.25], ["Ga", "4b", 0, 0.5, 0.25], ["Te", "8h", 0.1732, 0.6732, 0]], "relaxed_in": "PBEsol", "starting_structure": "a measured one from the Crystallography Open Database"}, "notes_on_the_results": {"notes": ["Sound, from the elastic constants by the DFT code's PBEsol: in a polycrystal 2.61 km/s lengthwise and 1.49 in shear, from a bulk modulus of 28.8 GPa, a shear modulus of 16.4 GPa and a density of 7.45 g/cm³. Its acoustic impedance is 19.4 MRayl.", "The three waves' speeds in km/s are 2.39, 1.57 and 1.37 along a; 3.07, 1.57 and 1.57 along c. Over all directions they range from 1.25 to 3.07.", "Debye temperature: 158 K, from a mean speed of 1.64 km/s, which is over the single crystal's directions and weights the slowest waves most.", "Cahill's model gives 0.32 W/(m K) at 300 K for the conductivity that its lattice would have as a glass, which is roughly the least that it could have.", "Slack's formula gives 1.8 W/(m K) at 300 K, for 8 atoms in the primitive cell and a Grüneisen parameter of 1.55, which is only guessed from Poisson's ratio, 0.26. No scattering of phonons was calculated."]}, "run_times": {"this_calculation": ["PBEsol relaxation in a fixed cell for the elastic constants, 4 runs (8 atoms, 10×10×10 k-mesh): from 28 s (5 steps) to 42 s (6 steps) on 16 vCPUs (AMD EPYC), summing to 2.4 min."]}}